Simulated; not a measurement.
{"formula": "WS2", "space_group": "P6_3/mmc", "property": "barrier to an ion's migration", "of": {"ion": "S", "charge": -2, "mechanism": "interstitial", "path": "the easiest"}, "method": {"name": "a search for hops in the learned potential PET-MAD, which gave no path to be calculated in r²SCAN+rVV10", "program": "UPET 0.3.1 and ASE 3.30", "known_error": "For insulators' own interstitials we have compared only four barriers with measurements, and plain r²SCAN was 0.2 to 0.4 eV too low for F in three fluorites, and 0.06 for Ag in AgBr."}, "notes": ["Within one search, any second potential only recalculates the energies, with no atom moved, and its figures aren't given here.", "The values leave out spin–orbit coupling.", "The remaining notes are on the crystal's structure and ground state.", "The gap in r²SCAN+rVV10 is typically 20 to 30% too narrow, by our tests."], "structure": {"cell": {"a": 3.17, "c": 12.492}, "sites": [["W", "2c", "1/3", "2/3", 0.25], ["S", "4f", "1/3", "2/3", 0.6249]], "relaxed_in": "r²SCAN+rVV10", "starting_structure": "a measured one from the Crystallography Open Database"}, "values": {"barrier_eV": null}, "ground_state": {"method": "r²SCAN+rVV10", "program": "dft", "energy_above_hull_meV_per_atom": 0, "magnetic_order": "none"}, "notes_on_the_results": {"notes": ["No barrier is given, since in the learned potential PET-MAD the atoms round the interstitial rearrange too far for it to be followed from site to site. That rests on structures that the potential relaxed and DFT didn't."]}, "run_times": {"this_property": ["The learned potential PET-MAD, relaxations and nudged elastic bands for an interstitial's hops, unfinished (55 atoms): 38 s on 16 vCPUs (AMD EPYC)."]}}